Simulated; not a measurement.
{"formula": "MgCo", "space_group": "P4/nmm", "property": "magnetic ground state among collinear orders", "method": {"name": "r²SCAN", "program": "dft", "known_error": "On metals of V to Ni other than oxides and halides in our tests, it told rightly whether a magnet has a net moment or is an antiferromagnet in 82 of 96, made strong magnets' net moments 14% too large on average, and gave moments to 13 of 22 that have no magnetic order. Its competing phases and elements may have used any of our builds. Put on one zero, their energies agreed within 0.13 meV per atom in nine of ten, but about one magnetic run in fifty ended in another state."}, "notes": ["The moments are spins alone, and a site's is that within a sphere whose radius is about 0.4 of its atom's shortest bond.", "Moments that are too large can reverse the polarisation's sign, as they do in iron.", "r²SCAN puts the magnetic metals Cr, Fe and Co too low in energy beside many of their compounds, so one that has been made can seem unstable, most of all where that element is among its competing phases.", "In our tests r²SCAN made most magnetic metals' net moments too large, a few by over half. A weak moment can be several times too large, and even a large one may not be real."], "caution": "Some of these results are doubtful; see the notes after them.", "structure": {"origin_choice": 2, "cell": {"a": 2.978, "c": 6.966}, "sites": [["Mg", "2c", 0.25, 0.25, 0.1726], ["Co", "2c", 0.25, 0.25, 0.5786]], "relaxed_in": "r²SCAN", "starting_structure": "a calculated one from the Alexandria database"}, "values": {"magnetic_order": "ferromagnetic", "kind_of_order_is_decided_in_this_method": true, "net_moment_μB_per_formula_unit": 1.78, "magnetisation_T": 0.67, "site_moments_μB": {"Mg": -0.03, "Co": 1.93}, "spin_polarisation_at_fermi_level_percent": -47, "list_of_orders": [{"order": "parallel spins", "energy_meV_per_magnetic_atom": 0}, {"order": "spins opposed in none of the Co–Co pairs at 2.37 Å, all at 6.24 Å and all at 6.96 Å", "energy_meV_per_magnetic_atom": 22}, {"order": "spins opposed in 1/4 of the Co–Co pairs at 2.37 Å, 1/4 at 6.24 Å and none at 6.96 Å", "energy_meV_per_magnetic_atom": 151}, {"order": "spins opposed in half of the Co–Co pairs at 2.37 Å, half at 6.24 Å and all at 6.96 Å", "energy_meV_per_magnetic_atom": 256}, {"order": "spins opposed in all of the Co–Co pairs at 2.37 Å, none at 6.24 Å and all at 6.96 Å (1.4 μB on Co)", "energy_meV_per_magnetic_atom": 406}]}, "ground_state": {"method": "r²SCAN", "program": "dft", "energy_above_hull_meV_per_atom": 76}, "notes_on_the_results": {"notes": ["By their coarse meshes of k-points, the list's energies can be several meV off.", "The polarisation is averaged over about 0.1 eV, and is negative since it favours the minority spin.", "Another structure of this formula, one from the Materials Project in space group Fd-3m, lies 34 meV per atom below the crystal.", "This is the lowest state found from 11 collinear starts. The list's distances and energies, per Co, are from rougher runs with fewer k-points, on the structure relaxed from parallel spins. With the two compared states relaxed and with the full k-points, the best other state lies 23 meV per Co higher. The list leaves out further states, from +265 up."]}}